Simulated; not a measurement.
{"formula": "Cs2Cu3TiF12", "space_group": "P2_1/c", "property": "magnetic ground state among collinear orders", "method": {"name": "r²SCAN", "program": "dft", "known_error": "On insulators without a U in our tests, it told rightly whether a magnet has a net moment or is an antiferromagnet in 124 of 135, missed measured ordered moments by 0.4 μB on average, and gave an order to 9 of 22 that really have none. Its competing phases and elements may have used any of our builds. Put on one zero, their energies agreed within 0.13 meV per atom in nine of ten, but about one magnetic run in fifty ended in another state."}, "notes": ["The moments are spins alone, and a site's is that within a sphere whose radius is about 0.4 of its atom's shortest bond.", "A label such as Cu1 counts that element's sites, in the structure's order."], "caution": "Some of these results are doubtful; see the notes after them.", "structure": {"cell": {"a": 7.812, "b": 7.022, "c": 12.178, "beta": 121.83}, "sites": [["Cs", "4e", 0.3418, 0.0033, 0.6154], ["Cu", "2a", 0, 0, 0], ["Cu", "4e", 0.0116, 0.2257, 0.2576], ["Ti", "2b", 0.5, 0, 0], ["F", "4e", 0.0316, 0.7133, 0.6062], ["F", "4e", 0.0615, 0.529, 0.8186], ["F", "4e", 0.0974, 0.1718, 0.141], ["F", "4e", 0.3346, 0.5452, 0.5661], ["F", "4e", 0.3341, 0.6523, 0.3558], ["F", "4e", 0.3525, 0.218, 0.9122]], "relaxed_in": "r²SCAN", "starting_structure": "a calculated one from the Materials Project"}, "values": {"magnetic_order": "antiferromagnetic", "kind_of_order_is_decided_in_this_method": true, "net_moment_μB_per_formula_unit": 0.0, "site_moments_μB": {"Cu1": [0.76, -0.76], "Cu2": [0.75, -0.75], "F3": [0.1, -0.1]}, "list_of_orders": [{"order": "spins opposed in none of the Cu1–Cu2 pairs at 3.48 Å, all of the Cu2–Cu2 pairs at 3.51 Å, all of the Cu1–Cu2 pairs at 3.56 Å, all of the Cu2–Cu2 pairs at 6.10 Å and none of the Cu1–Cu2 pairs at 6.91 Å", "energy_meV_per_magnetic_atom": -28}, {"order": "the ground state's order (spins opposed in none of the Cu1–Cu2 pairs at 3.48 Å, all of the Cu2–Cu2 pairs at 3.51 Å, all of the Cu1–Cu2 pairs at 3.56 Å, all of the Cu2–Cu2 pairs at 6.10 Å and all of the Cu1–Cu2 pairs at 6.91 Å)", "energy_meV_per_magnetic_atom": -28}, {"order": "spins opposed in half of the Cu1–Cu2 pairs at 3.48 Å, half of the Cu2–Cu2 pairs at 3.51 Å, all of the Cu1–Cu2 pairs at 3.56 Å, half of the Cu2–Cu2 pairs at 6.10 Å and none of the Cu1–Cu2 pairs at 6.91 Å", "energy_meV_per_magnetic_atom": -26}, {"order": "spins opposed in all of the Cu1–Cu2 pairs at 3.48 Å, none of the Cu2–Cu2 pairs at 3.51 Å, all of the Cu1–Cu2 pairs at 3.56 Å, none of the Cu2–Cu2 pairs at 6.10 Å and none of the Cu1–Cu2 pairs at 6.91 Å", "energy_meV_per_magnetic_atom": -25}, {"order": "parallel spins", "energy_meV_per_magnetic_atom": 0}]}, "ground_state": {"method": "r²SCAN", "program": "dft", "energy_above_hull_meV_per_atom": 0}, "notes_on_the_results": {"notes": ["By their coarse meshes of k-points, the list's energies can be several meV off.", "Spins are parallel out to 3.47 Å, and opposed in all of the Cu2–Cu2 pairs at 3.52 Å and in all of the Cu1–Cu2 pairs at 3.57 Å.", "This is the lowest state found from 21 collinear starts. The list's distances and energies, per Cu, are from rougher runs with fewer k-points, on the structure relaxed from parallel spins. With the two compared states relaxed and with the full k-points, this state lies 30 meV per Cu below parallel spins. The list leaves out further states, from −26 up.", "Without a U, the gap in r²SCAN of a compound with moments on an open d shell can be several times too narrow."]}}